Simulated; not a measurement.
{"formula": "Cs2CdNp3S8", "space_group": "Cm", "property": "band gap", "method": {"name": "HSE06, without phonons or spin–orbit coupling", "program": "dft", "known_error": "We have no test on such magnets, and in our tests on four magnetic dioxides of actinides HSE06 missed the measured gap by 0.3 eV on average."}, "notes": ["Whether the gap is direct is judged in the zone of the magnetic cell, which is twice as large as the crystal's primitive cell and folds its bands.", "Spin–orbit coupling, which is left out, splits a partly filled f shell, and may change this gap markedly.", "The remaining notes are on the crystal's structure and ground state.", "A partly filled 5f shell has several states in r²SCAN, and a calculation can end in one that is up to 0.1 eV per atom above the lowest, with another gap and another ranking of the magnetic orders. An order of the 5f electrons can distort a crystal far more here than it really does: in our tests it strained a cubic one by 3.5%.", "The ground state's moments on neptunium are the spins alone, without the orbital moments that spin–orbit coupling brings. The real moments on neptunium, and their order, may be quite different, or they may vanish.", "r²SCAN puts the filled 5f levels of neptunium too high and the empty ones too low, so the real gap may be much wider than r²SCAN's.", "r²SCAN+rVV10 can choose the wrong magnetic order, or give one to a crystal that really has none."], "caution": "The crystal's structure or ground state is in some doubt; see the notes after the results.", "values": {"band_gap_eV": 2.33, "gap_type": "direct", "least_direct_gap_eV": 2.33, "band_gap_with_spin_orbit_eV": null}, "structure": {"cell": {"a": 13.719, "b": 7.996, "c": 10.107, "beta": 123.18}, "sites": [["Cs", "2a", 0, 0, 0], ["Cs", "2a", 0.3167, 0, 0.031], ["Cd", "2a", 0.5126, 0, 0.5295], ["Np", "2a", 0.0057, 0, 0.4886], ["Np", "4b", 0.2575, 0.2528, 0.4929], ["S", "2a", 0.2448, 0, 0.6608], ["S", "2a", 0.2795, 0, 0.3332], ["S", "2a", 0.7375, 0, 0.6598], ["S", "2a", 0.7682, 0, 0.3169], ["S", "4b", 0.0246, 0.238, 0.3186], ["S", "4b", 0.4933, 0.269, 0.6755]], "relaxed_in": "r²SCAN+rVV10", "starting_structure": "a calculated one from the Alexandria database"}, "ground_state": {"method": "r²SCAN+rVV10", "program": "dft", "energy_above_hull_meV_per_atom": 54, "band_gap_eV": 1.01, "band_gap_with_spin_orbit_eV": 1.0, "magnetic_order": "antiferromagnetic", "kind_of_order_is_decided_in_this_method": false}, "notes_on_the_results": {"notes": ["HSE06 with spin–orbit coupling isn't set up here for magnets. The change that the coupling makes in r²SCAN+rVV10 would leave a gap of 2.32 eV, but what it does to this partly filled shell there needn't hold in HSE06.", "The remaining notes are on the crystal's structure and ground state.", "The crystal's relaxation began in space group R3m with 14 atoms in the primitive cell, and didn't keep that symmetry.", "The magnetic order is undecided, since the states that were compared may fill their orbitals differently.", "An earlier run with moments ended about 15 meV per atom below the ground state that is given, in a state of the electrons that the final runs didn't find again. So the crystal's energy is probably too high by about that, and the differences between its magnetic orders are in doubt."]}, "run_times": {"this_property": ["HSE06 single point with band energies, with its SCF unconverged, 2 runs (28 atoms, 9 k-points, bands at 9 k-points, spin-polarised): 2.2 to 2.6 min each on 32 vCPUs (Intel Xeon).", "PBEsol+U single point, 2 runs (28 atoms, 4 k-points, spin-polarised): 50 s to 6.0 min each on 4 vCPUs (Intel Xeon).", "PBEsol+U search for the lowest filling of the orbitals (28 atoms, 4 k-points, spin-polarised, light settings): 9.3 min on 4 vCPUs (Intel Xeon).", "HSE06 single point with band energies (28 atoms, 9 k-points, bands at 9 k-points, spin-polarised): 22 min on 32 vCPUs (Intel Xeon).", "Together these used 15 vCPU-hours."]}}